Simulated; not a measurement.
{"formula": "Zr4PdN2", "space_group": "Cmcm", "property": "plasma frequency and Fermi velocity", "method": {"name": "r²SCAN", "program": "The DFT code and BoltzTraP2 26.3.1", "known_error": "In our tests on 28 metals, its plasma frequencies missed the measured ones by 13% in the median and were mostly too high, most of all in the magnets Fe and FeSn, at 1.7 and 2.6 times the measured."}, "notes": ["BoltzTraP2 interpolated the bands from 486 irreducible k-points. The sums over the Fermi surface are at 300 K, without spin–orbit coupling. The plasma frequency is Drude's, unscreened. All electrons are taken to have one mean free path λ, which isn't calculated. Correlations that make electrons heavier are left out."], "structure": {"cell": {"a": 3.333, "b": 11.153, "c": 11.839}, "sites": [["Zr", "4a", 0, 0, 0], ["Zr", "4c", 0, 0.4244, 0.25], ["Zr", "8f", 0, 0.2626, 0.6064], ["Pd", "4c", 0, 0.1123, 0.25], ["N", "8f", 0, 0.3668, 0.0606]], "relaxed_in": "r²SCAN", "starting_structure": "a calculated one from the Alexandria database"}, "values": {"plasma_frequency_eV": 3.27, "rms_fermi_velocity_1e5_m_per_s": 3.32, "resistivity_times_mean_free_path_1e-16_ohm_m2": 16.2, "lowest_plasma_frequency_eV": 2.3, "highest_plasma_frequency_eV": 4.02, "resistivity_times_mean_free_path_along_best_axis_1e-16_ohm_m2": 10.9, "resistivity_times_mean_free_path_along_worst_axis_1e-16_ohm_m2": 30.1}, "ground_state": {"method": "r²SCAN", "program": "dft", "energy_above_hull_meV_per_atom": 26, "magnetic_order": "none"}, "notes_on_the_results": {"notes": ["The plasma frequency is 4.02 eV along a, 3.27 along b and 2.30 along c, with a root mean square of 3.27. On their own k-mesh, these sums have 0.59 states per eV and atom at the Fermi level.", "The resistivity times λ is 10.9 × 10⁻¹⁶ Ω m² along a, 16.7 along b and 30.1 along c, with a harmonic mean of 16.2."]}, "run_times": {"this_property": ["r²SCAN single point with band energies, 5 runs (14 atoms, 192 k-points): from 11 s (bands at 90 k-points) to 24 s (bands at 486 k-points) on 16 vCPUs (AMD EPYC), summing to 97 s.", "BoltzTraP2, band interpolation and Boltzmann transport, 3 runs (14 atoms, 8 bands): from 3 s (90 irreducible k-points) to 4 s (486 irreducible k-points) on 4 vCPUs (Intel Xeon), summing to 10 s.", "Together these used 27 vCPU-minutes."]}}